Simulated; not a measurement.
{"formula": "PrPdZn", "space_group": "P-62m", "property": "dilute substitutional solute", "of": {"solute": "Ca"}, "method": {"name": "r²SCAN supercell, relaxed in a fixed cell and corrected for its strain", "program": "our DFT code", "known_error": "In pure non-magnetic metals, plain r²SCAN missed 22 measured heats of solution by 0.13 eV on average and up to 0.5, 32 changes of volume by 0.6 Å³ and up to 3.8, with transition metals' the worst, and 18 bindings with a vacancy by 0.07 eV and up to 0.2, and all three heats at saturation were 0.3 to 0.7 eV too high; no compound was checked."}, "notes": ["One atom of Ca took the place of one of Pr or Zn or Pd in a supercell of 54 atoms that repeats every 10.9 Å, and the atoms were relaxed in the fixed cell. Each of four unlike sites was calculated.", "No site between the atoms was calculated. Each cell was relaxed again after the Ca had been pushed 0.3 Å off its place, so that no symmetry could hold it. That gained no more than 0.02 eV. A lower form may still have been missed. Zero-point motion and the entropy of vibrations are left out. The 4f electrons of Pr are held in the core, so their moments are left out, and their number can't change.", "An element's sites are numbered in the order in which the structure lists them.", "The remaining notes are on the crystal's structure and ground state.", "A real form can lie above another if it is made at high pressure or temperature. DFT can also misrank two forms, as r²SCAN puts rutile above anatase, and hcp Co above bcc.", "Pr is calculated as trivalent, with its 4f electrons held in the core, so their moment and levels are left out. Its PAW file is pslibrary's, regenerated with an added f projector that was set by agreement with VASP."], "caution": "The crystal's structure or ground state is in some doubt; see the notes after the results.", "structure": {"cell": {"a": 7.441, "c": 3.984}, "sites": [["Pr", "3f", 0.4101, 0, 0], ["Pd", "1a", 0, 0, 0], ["Pd", "2d", "1/3", "2/3", 0.5], ["Zn", "3g", 0.7617, 0, 0.5]], "relaxed_in": "r²SCAN", "starting_structure": "a calculated one from the Materials Project"}, "values": {"replaces": "Pr", "heat_of_solution_from_its_element_eV": -0.38, "chemical_potential_of_the_replaced_atom_for_that_heat_from_its_element_eV": -0.68, "heat_of_solution_at_saturation_eV": 0.16, "change_of_volume_Å3_per_solute_atom": -3.2}, "ground_state": {"method": "r²SCAN", "program": "our DFT code", "energy_above_hull_meV_per_atom": 15, "magnetic_order_without_4f_moments": "none"}, "notes_on_the_results": {"notes": ["Its heat of solution on Pr is −0.38 eV, counted from fcc Ca (space group Fm-3m), so dissolving it gives off heat. That is for the growth of the host that favours the solute most, with a chemical potential, counted from the element at 0 K, of −0.68 eV for Pr, in equilibrium with solid Pr₃Pd₄Zn₄ (structure by analogy). The heat would be 0.23 eV on Zn, 0.99 eV on Pd1 and 2.01 eV on Pd2, in the growth that favours each. So those differences needn't be site preferences. The Ca prefers the site of Pr to that of Zn by 0.65 eV where the host is grown poorest in Pr, and the site of Pr to that of Zn by 0.23 eV where it is poorest in Zn or Pd. At saturation the heat on Pr is 0.16 eV, with chemical potentials, counted from the elements at 0 K, of −0.35 eV for Ca and −0.49 eV for Pr, in equilibrium with solid CaPdZn from the Materials Project. The higher the heat at saturation, the less dissolves.", "With the Ca on Pr, relaxing moves the nearest atoms: 5 Pd by under 0.01 Å; 6 Zn by 0.03 Å inwards. The Ca stays on the site, and as nearest neighbours has 5 Pd at 3.01 Å and 6 Zn at 3.28 Å. By the cell's stress and the host's bulk modulus, each atom of Ca would shrink the crystal by 3.2 Å³, or 15% of a mean atom's volume. This state has no moments, and no run started with one on the solute.", "On Zn the Ca would change the volume by +15.4 Å³, and has 4 Pd at 2.77 to 2.99 Å and 2 Zn at 3.05 Å. On Pd1 it would change the volume by +19.7 Å³, and has 6 Zn at 2.89 to 2.94 Å and 3 Pr at 3.33 Å. On Pd2 it would change the volume by +17.8 Å³, and has 3 Zn at 3.01 Å and 6 Pr at 3.23 Å.", "The remaining notes are on the crystal's structure and ground state.", "The crystal lies 15 meV per atom above another structure of this formula, one built by analogy with a form of LaPdZn, in space group Pnma."]}, "run_times": {"this_property": ["Choice of a supercell: 2 s on 16 vCPUs (AMD EPYC).", "Our DFT code, r²SCAN single point, 11 runs: from 56 s (9 atoms, 1,050 k-points) to 8.0 min (54 atoms, 175 k-points) on 16 vCPUs (Intel Xeon), summing to 36 min.", "Our DFT code, r²SCAN relaxation in a fixed cell, 12 runs (54 atoms, 3×3×3 k-mesh): from 81 s (7 steps) to 4.8 min (6 steps) on 16 vCPUs (Intel Xeon), summing to 29 min.", "Together these used 17 vCPU-hours.", "Its runs, timed or not, include those on the perfect crystal, but not any shared ones behind its elements' energies and its competing phases."]}}